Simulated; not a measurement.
{"formula": "SnO2", "space_group": "P4_2/mnm", "property": "lattice thermal conductivity", "of": {"temperature_K": 600}, "method": {"name": "the phonons' Boltzmann equation with three-phonon, four-phonon and isotope scattering, and wave-like tunnelling between branches, on forces from r²SCAN", "program": "The DFT code, phono3py 4.13 and FourPhonon 1.3, with our own scripts for the force constants", "known_error": "In our test of r²SCAN near 300 K on 44 crystals that are bonded in three dimensions, it lay typically 13% above single crystals' measured values and 50% above polycrystals', and one in ten was off by a factor of 2."}, "notes": ["The conductivity is a mean over directions, for the perfect lattice as it is at 0 K, whether or not that survives to this temperature.", "The force constants were fitted to the forces in 108 randomly displaced supercells, with Born charges found by perturbation theory with r²SCAN.", "The strongest bonds set the cubic forces' share, which says little of a loosely held atom.", "The carriers' medians are weighted by the heat that each mode carries, and that of the free path needn't be the product of the other two. These medians follow whichever modes still carry the heat, so more scattering can raise them.", "Branches are counted from the lowest at each wavevector.", "The phonons' mesh has 2,057 wavevectors, and a listed mode's share of the heat is that of all its equivalent wavevectors together. The modes nearest Γ also stand for the longer waves that the mesh misses, so their shares, and those of the lowest frequencies, depend on the mesh.", "Tunnelling between branches is in the conductivity, and is left out of the shares of the heat and of the medians.", "The grains' walls are taken to scatter every phonon. The values by axis within one grain have the bulk crystal's tunnelling.", "Wavevectors q are in the reciprocal axes of the conventional cell.", "The values leave out spin–orbit coupling.", "The remaining notes are on the crystal's structure and ground state.", "The gap of an oxide of Zn, Cd, In or tetravalent Sn in r²SCAN is often half the real one."], "values": {"conductivity_W_per_m_K": 20, "conductivity_by_axis_W_per_m_K": {"a": 17, "b": 17, "c": 26}, "isotopically_pure_conductivity_W_per_m_K": 20, "conductivity_in_100_nm_grains_W_per_m_K": 13, "conductivity_by_axis_within_one_100_nm_grain_W_per_m_K": {"a": 11, "b": 11, "c": 17}, "frequency_below_which_heat_is_carried_in_100_nm_grains_cm-1": {"50%": 132, "90%": 278}, "percent_of_heat_by_the_lowest_three_branches_in_100_nm_grains": 63, "lattice_thermal_diffusivity_mm2_per_s": 6.3, "isochoric_heat_capacity_MJ_per_m3_K": 3.14, "heat_carriers": {"median_free_path_nm": 31, "median_speed_km_per_s": 3.7, "median_lifetime_ps": 7.8, "percent_of_heat_capacity_that_carries_half_the_heat": 2.4}, "frequency_below_which_heat_is_carried_cm-1": {"50%": 105, "90%": 250}, "percent_of_heat_by_frequency_cm-1": {"0 to 50": 21, "50 to 100": 24, "100 to 150": 23, "150 to 200": 15, "200 to 250": 6, "250 to 300": 5, "300 to 350": 2, "over 350": 3}, "percent_of_heat_by_branch": {"1": 28, "2": 21, "3": 24, "4": 7, "5": 6, "6": 3, "7 to 18": 10}, "modes_that_carry_the_most_heat": [{"branch": 3, "at": "q = (1/11, 0, 1/17)", "equivalent_wavevectors": 8, "frequency_cm-1": 63, "speed_km_per_s": 7.2, "lifetime_ps": 34, "percent_of_heat": 3.1}, {"branch": 3, "at": "q = (0, 0, 1/17)", "equivalent_wavevectors": 2, "frequency_cm-1": 49, "speed_km_per_s": 7.9, "lifetime_ps": 88, "percent_of_heat": 2.7}, {"branch": 1, "at": "q = (1/11, 0, 0)", "equivalent_wavevectors": 4, "frequency_cm-1": 24, "speed_km_per_s": 3.7, "lifetime_ps": 170, "percent_of_heat": 2.5}, {"branch": 1, "at": "q = (1/11, 0, 1/17)", "equivalent_wavevectors": 8, "frequency_cm-1": 31, "speed_km_per_s": 3.5, "lifetime_ps": 91, "percent_of_heat": 2.0}, {"branch": 3, "at": "q = (1/11, 0, 0)", "equivalent_wavevectors": 4, "frequency_cm-1": 39, "speed_km_per_s": 6.0, "lifetime_ps": 51, "percent_of_heat": 2.0}, {"branch": 1, "at": "q = (2/11, 1/11, 1/17)", "equivalent_wavevectors": 16, "frequency_cm-1": 49, "speed_km_per_s": 4.0, "lifetime_ps": 28, "percent_of_heat": 1.2}, {"branch": 3, "at": "q = (1/11, 0, 2/17)", "equivalent_wavevectors": 8, "frequency_cm-1": 104, "speed_km_per_s": 7.4, "lifetime_ps": 15, "percent_of_heat": 1.2}, {"branch": 1, "at": "q = (0, 0, 1/17)", "equivalent_wavevectors": 2, "frequency_cm-1": 23, "speed_km_per_s": 3.8, "lifetime_ps": 160, "percent_of_heat": 1.2}], "heat_capacity_weighted_anharmonic_linewidth_percent_of_frequency": 1.7, "cubic_forces_at_classical_thermal_displacements_percent_of_harmonic": 18, "four_phonon_percent_of_heat_carrying_phonons_scattering": 8, "tunnelling_percent_of_conductivity": 1}, "structure": {"cell": {"a": 4.76, "c": 3.201}, "sites": [["Sn", "2a", 0, 0, 0], ["O", "4f", 0.3059, 0.3059, 0]], "relaxed_in": "r²SCAN", "starting_structure": "a calculated one from the Materials Project"}, "measured": ["The measured thermal conductivity of the lattice is 98 W/(m K), along c, at 300 K, on a single crystal, the higher of two values, the other being 55 (quoted by Toher et al., arXiv:1407.7789, 2014).", "Defects scatter too, so a real sample's value tends to lie below a perfect crystal's."], "ground_state": {"method": "r²SCAN", "program": "dft", "energy_above_hull_meV_per_atom": 0, "magnetic_order": "none"}, "notes_on_the_results": {"notes": ["The conductivity would be 9% higher without four-phonon scattering, and 1% higher in the relaxation-time approximation.", "Our own correction for the longest sound waves, which phono3py's mesh samples poorly, gives 8% of the conductivity.", "By the fitted force constants, the lowest optical mode at Γ is 119 cm⁻¹, moving the atoms mostly perpendicular to c, with 100% of its kinetic energy on O; and the lowest mode of the waves that double the cell, at M, is 82 cm⁻¹, moving the atoms mostly perpendicular to c, with 90% of its kinetic energy on Sn.", "A separate calculation of its harmonic spectrum, by frozen waves, found no imaginary mode at its own wavevectors.", "The remaining notes are on the crystal's structure and ground state.", "The crystal's relaxation began in space group Pnnm with 6 atoms in the primitive cell, and ended within 0.03 Å of the higher symmetry of space group P4_2/mnm."]}, "run_times": {"this_property": ["Drawing of randomly displaced supercells: 1 s on 4 vCPUs (Intel Xeon).", "r²SCAN single point, 110 runs: from 6 s (18 atoms, 3×3×3 k-mesh) to 20 s (30 atoms, 24 k-points) on 4 vCPUs (AMD EPYC), summing to 22 min.", "r²SCAN single point, 2 runs (30 atoms, 36 k-points): 10 to 11 s each on 16 vCPUs (AMD EPYC).", "r²SCAN DFPT permittivity and Born charges with their ground state (6 atoms, 192 k-points, further k-points of its own for the field's response): 25 s on 4 vCPUs (AMD EPYC).", "phono3py and FourPhonon, phonon Boltzmann transport with three-phonon scattering and randomly sampled four-phonon processes, after a fit of force constants to given forces (6 atoms, 2,057 three-phonon q-points): 3.6 min on 16 vCPUs (AMD EPYC).", "Together these used 2.6 vCPU-hours."]}}